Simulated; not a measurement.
{"material": "amorphous Si₉₀H₁₀ at 2.313 g/cm³", "family": "covalent amorphous films", "design": {"base": "Si", "second": "H", "second_percent": 10, "third": null, "third_percent": 0, "fourth": null, "fourth_percent": 0, "packing": 101}, "nominal_atomic_percent": {"H": 10.0, "Si": 90.0}, "method": "One cell of this glass, which learned potentials quenched from the melt and DFT then relaxed. One cell's values scatter about the glass's. Springs hindered gas molecules from forming while it was hot, and where there is Si they also hinder any O from bonding to C or H. The density is an input. So fast a quench leaves far more dangling bonds than a real film has, and the composition may really crystallise or unmix. VASP then calculated the cells in r²SCAN+rVV10 at one k-point, without spin. A cell counts as relaxed if no force is over 0.15 eV/Å. A learned potential proposes how the ions follow a strain or a field, and directions in which it slides are pinned. That can leave one cell's modulus a fifth too high. The moduli are Voigt's averages, an upper bound. Neighbours are counted within 0.4 Å of the sum of their covalent radii but not across four-membered rings, and their means are over the atoms other than hydrogen. The mean bond length averages each kind of bond's median, and leaves out bonds to hydrogen. The formation energy is from the elements' crystals and molecules, whose runs had their own cutoff and k-meshes, with no correction. The electrons' responses are plain r²SCAN's. The spectrum is of independent electrons on a finer mesh, with the empty bands raised by HSE06's shift. The index is at 633 nm, from ε∞ in a finite field, with that spectrum's dispersion. A defect's absorption can pull a cell's index below √ε∞.", "check_against_measurements": {"summary": "Against measurements on deposited films, at their measured densities, this method's mean error, and its root-mean-square error in a change, were: Young's modulus 15% high and 31% (9 cases, and 4 with no value); index 31% high and 76% (10 cases, and 7 with no value); dielectric constant κ 4% low and 23% (13 cases, and 1 with no value). Over amorphous materials of all sorts, they were 1% high and 2% for 50 bond lengths, and 1% high and 13% for 53 coordination numbers. The index did no better than predicting no change. No formation energy or thermal conductivity was compared.", "properties": {"Young's modulus": {"bar": "missed, with an error in a change of 31%, against a bar of 22% and 143% for predicting no change", "least_change_taken_as_resolved": "37%"}, "dielectric constant κ": {"bar": "missed, with an error in a change of 23%, against a bar of 15% and 40% for predicting no change", "least_change_taken_as_resolved": "27%"}, "mean bond length": {"bar": "missed, with an error in a change of 2.7% among films, against a bar of 2% and 22% for predicting no change", "least_change_taken_as_resolved": "4%"}, "mean coordination number": {"bar": "missed, with an error in a change of 13% (15% among films), against a bar of 10% and 69% for predicting no change", "least_change_taken_as_resolved": "17%"}}, "failed": {"refractive index": "an error in a change of 76%, against a bar of 3.5% and 18% for predicting no change"}}, "atoms_in_the_cell": {"H": 10, "Si": 95}, "density_g_per_cm3": 2.313, "youngs_modulus_gpa": 105.395, "mean_coordination": 3.989, "mean_bond_length_angstrom": 2.344, "formation_energy_ev_per_atom": 0.264, "pressure_gpa": 1.751, "bulk_modulus_gpa": 76.202, "shear_modulus_gpa": 41.511, "hse06_gap_between_levels_at_gamma_ev": 0.56, "failures": ["It gave no response to a field. Its gap in r²SCAN is under 0.25 eV, which is too narrow for a finite field."], "structure_from_the_learned_potential": {"cubic_cell_side_angstrom": 12.435, "positions_angstrom": {"H": [[4.761, 2.208, 5.754], [11.43, 3.199, 7.319], [6.953, 11.862, 6.406], [10.667, 9.361, 7.612], [9.287, 12.385, 5.804], [5.815, 9.428, 9.133], [10.661, 10.756, 9.534], [7.873, 2.416, 0.095], [9.517, 3.417, 6.508], [8.124, 1.376, 7.734]], "Si": [[4.876, 5.544, 8.555], [12.147, 8.593, 11.191], [1.444, 8.856, 3.47], [2.632, 0.539, 11.452], [1.308, 9.648, 9.791], [1.485, 10.113, 1.547], [8.404, 9.541, 1.659], [11.077, 5.278, 9.273], [3.588, 8.395, 6.833], [5.154, 7.995, 3.508], [9.787, 4.725, 5.849], [8.472, 7.714, 9.35], [4.074, 6.996, 10.173], [0.428, 7.161, 6.397], [3.089, 8.77, 0.538], [2.003, 3.577, 4.498], [5.311, 5.649, 3.126], [8.113, 7.285, 1.115], [1.737, 2.112, 6.277], [9.776, 3.452, 9.995], [0.008, 4.418, 11.892], [10.918, 6.242, 7.189], [7.277, 2.067, 3.923], [4.373, 11.397, 11.68], [7.847, 5.945, 6.094], [11.425, 12.414, 12.192], [7.158, 5.233, 1.723], [3.881, 3.787, 2.939], [0.779, 4.491, 9.651], [0.373, 1.26, 9.013], [4.07, 6.136, 6.419], [3.47, 9.301, 10.745], [7.282, 5.855, 8.431], [6.102, 2.879, 5.796], [6.462, 4.338, 11.931], [10.866, 1.272, 10.253], [8.505, 0.046, 4.239], [10.606, 12.378, 6.842], [7.522, 3.856, 9.626], [3.437, 9.171, 4.589], [5.055, 1.285, 8.82], [0.944, 0.952, 0.52], [4.051, 3.353, 9.343], [11.4, 6.332, 2.634], [5.864, 5.149, 5.287], [9.125, 2.565, 0.918], [6.927, 2.263, 7.916], [1.644, 8.065, 8.111], [5.7, 2.168, 0.03], [4.891, 6.085, 12.094], [10.158, 4.201, 12.127], [4.776, 10.026, 7.975], [8.66, 8.034, 5.379], [5.919, 10.815, 6.149], [9.69, 8.245, 7.443], [8.562, 3.673, 2.823], [11.872, 10.147, 0.429], [3.633, 2.707, 11.552], [1.703, 11.94, 9.587], [1.394, 6.603, 2.988], [10.447, 12.079, 3.061], [7.013, 9.246, 10.273], [5.974, 0.427, 10.768], [6.763, 9.167, 4.756], [0.834, 6.658, 11.894], [7.82, 11.447, 10.403], [4.151, 0.052, 2.736], [10.558, 8.18, 3.907], [7.227, 10.804, 3.223], [10.626, 4.345, 3.711], [0.067, 0.416, 3.801], [1.988, 5.801, 5.196], [2.318, 12.252, 6.193], [11.934, 1.855, 6.929], [4.065, 11.44, 4.814], [0.031, 2.845, 3.434], [1.889, 6.475, 9.802], [10.408, 7.128, 10.652], [2.841, 4.042, 0.89], [10.144, 6.398, 0.464], [7.884, 11.365, 0.319], [0.764, 3.131, 1.208], [1.829, 12.281, 2.312], [5.382, 2.015, 2.439], [3.533, 11.994, 8.176], [10.523, 9.878, 2.325], [12.321, 9.065, 5.126], [2.635, 6.439, 0.935], [5.629, 11.261, 1.347], [0.073, 11.398, 5.756], [1.948, 2.916, 8.463], [6.376, 7.915, 12.155], [5.198, 8.999, 1.42], [9.599, 0.352, 1.067], [9.848, 11.941, 9.126]]}}, "structure_relaxed_by_dft": {"cubic_cell_side_angstrom": 12.435, "positions_angstrom": {"H": [[4.725, 2.167, 5.749], [11.448, 3.219, 7.256], [6.982, 11.88, 6.435], [10.644, 9.356, 7.636], [9.394, 12.353, 5.88], [5.813, 9.455, 9.086], [10.705, 10.773, 9.568], [7.904, 2.4, 0.049], [9.464, 3.39, 6.549], [8.119, 1.305, 7.672]], "Si": [[4.857, 5.563, 8.596], [12.089, 8.621, 11.178], [1.407, 8.874, 3.495], [2.603, 0.58, 11.444], [1.285, 9.655, 9.79], [1.509, 10.122, 1.557], [8.45, 9.544, 1.619], [11.099, 5.303, 9.253], [3.593, 8.36, 6.855], [5.136, 7.994, 3.497], [9.75, 4.684, 5.861], [8.434, 7.691, 9.329], [4.078, 7.009, 10.248], [0.418, 7.156, 6.421], [3.101, 8.716, 0.599], [2.023, 3.571, 4.481], [5.337, 5.657, 3.149], [8.154, 7.29, 1.121], [1.783, 2.087, 6.25], [9.817, 3.456, 9.954], [12.425, 4.413, 11.855], [10.885, 6.234, 7.171], [7.244, 2.061, 3.907], [4.329, 11.409, 11.667], [7.83, 5.932, 6.081], [11.436, 0.016, 12.218], [7.144, 5.26, 1.727], [3.89, 3.82, 2.919], [0.802, 4.514, 9.61], [0.404, 1.278, 8.992], [4.052, 6.104, 6.442], [3.427, 9.295, 10.807], [7.263, 5.819, 8.412], [6.07, 2.846, 5.782], [6.589, 4.319, 11.844], [10.923, 1.303, 10.266], [8.466, 0.011, 4.176], [10.643, 12.397, 6.867], [7.563, 3.796, 9.565], [3.422, 9.159, 4.597], [5.066, 1.31, 8.834], [0.952, 0.994, 0.551], [4.049, 3.377, 9.36], [11.346, 6.307, 2.682], [5.845, 5.129, 5.303], [9.118, 2.541, 0.926], [6.946, 2.223, 7.865], [1.642, 8.047, 8.142], [5.698, 2.218, 0.024], [5.062, 6.028, 12.064], [10.149, 4.161, 12.113], [4.803, 10.028, 7.941], [8.633, 8.036, 5.374], [5.964, 10.825, 6.139], [9.659, 8.246, 7.436], [8.535, 3.672, 2.817], [11.888, 10.171, 0.436], [3.619, 2.75, 11.563], [1.693, 11.945, 9.58], [1.291, 6.616, 3.037], [10.475, 12.08, 3.087], [7.069, 9.292, 10.298], [5.942, 0.457, 10.798], [6.758, 9.175, 4.725], [0.716, 6.673, 11.907], [7.824, 11.515, 10.366], [4.176, 0.038, 2.735], [10.519, 8.168, 3.913], [7.215, 10.786, 3.155], [10.601, 4.307, 3.727], [0.093, 0.422, 3.806], [1.963, 5.789, 5.219], [2.349, 12.207, 6.22], [11.963, 1.866, 6.906], [4.089, 11.421, 4.816], [0.033, 2.85, 3.427], [1.894, 6.497, 9.88], [10.366, 7.117, 10.645], [2.855, 4.139, 0.883], [10.151, 6.353, 0.458], [7.861, 11.365, 0.298], [0.777, 3.178, 1.202], [1.857, 12.296, 2.318], [5.369, 2.028, 2.419], [3.554, 11.986, 8.22], [10.547, 9.889, 2.345], [12.285, 9.056, 5.154], [2.439, 6.473, 0.993], [5.591, 11.26, 1.29], [0.089, 11.373, 5.775], [1.972, 2.929, 8.435], [6.412, 7.908, 12.143], [5.225, 8.984, 1.404], [9.584, 0.328, 1.087], [9.891, 11.964, 9.144]]}}, "run_times": ["melt and quenches on learned NEPs in LAMMPS, and an anneal on PET-MAD-S 1.6, 6 runs (105 to 111 atoms): 2,386 to 4,616 s each on 4 vCPUs (AMD EPYC, Intel Xeon).", "r²SCAN+rVV10 relaxation in VASP, 6 runs (105 to 111 atoms): 187 to 644 s each on 16 vCPUs (AMD EPYC, Intel Xeon).", "r²SCAN response to a field in VASP, with no result: 55 s on 16 vCPUs (AMD EPYC).", "r²SCAN+rVV10 elastic constants in VASP, 6 runs (105 to 111 atoms): 444 to 885 s each on 16 vCPUs (AMD EPYC, Intel Xeon).", "HSE06 levels in VASP, 4 runs (105 to 111 atoms): 54 to 102 s each on 16 vCPUs (AMD EPYC, Intel Xeon).", "r²SCAN optical spectrum in VASP, 4 runs (105 to 111 atoms): 185 to 271 s each on 16 vCPUs (AMD EPYC, Intel Xeon).", "r²SCAN response to a field in VASP, 3 runs (105 to 111 atoms): 607 to 800 s each on 16 vCPUs (Intel Xeon).", "r²SCAN+rVV10 force constants in VASP, 3 runs (105 to 111 atoms): 320 to 567 s each on 16 vCPUs (AMD EPYC, Intel Xeon)."]}